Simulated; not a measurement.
{"material": "YPt₃ on BeTe(001)", "family": "metallic compounds on III–V and II–VI semiconductors", "design": {"semiconductor": "BeTe", "face": "(001)", "contact": "YPt3"}, "name": "YPt₃ on BeTe(001)", "semiconductor": "BeTe", "semiconductor_face": "(001)", "contact": "YPt3", "contact_structure": "relaxed from COD 1537937", "contact_space_group": "Pm-3m", "spin": "none, so any magnetic order is left out", "terminating_element": null, "segregated_element": null, "method": "Periodic cells of alternating semiconductor and contact, each with two interfaces and its own orientation of the contact, which takes the strain. The learned potential PET-MAD chose each cell's endings and arrangement. Our DFT code then relaxed all but the semiconductor's middle in r²SCAN (PAW, 480 eV). A barrier joins r²SCAN's Fermi level to the bulk's HSE06 band edges through the electrostatic potential in that middle, with spin–orbit coupling in the valence edge. It and the interface energy are means of the cell's two interfaces. The interface energy is against the bulk semiconductor and the strained contact, whose strain energy is the learned potential's, at the chemical potentials given, which are in the middle of any range that is left free, and against the pure element for any added atoms. That with no reservoir has each cell at the potentials that favour it least, of those that the two crystals allow. A relaxation has settled once its forces are under 0.12 eV/Å and the next step promises under 0.03 eV, or once they are under 0.35 eV/Å and two steps have gained under 0.03 eV.", "check_against_measurements": {"summary": "This method failed its comparison with measurements on such contacts. Against 47 published barriers of cleanly laid contacts on III–V crystals, nearly all pure metals and two on an antimony-covered face, it was 0.30 eV off (root mean square), and 0.19 eV too low on average. The difference between two contacts on one crystal was 0.22 eV off, which is worse than the 0.17 eV of predicting none, though the difference between two semiconductors under one metal did beat that. These compounds, the ordered alloys and interface energies are unchecked. So these values are this method's, and aren't known to be a real contact's.", "properties": {}}, "notes": ["every interface is clean and at 0 K; the search lets the outer 3 to 4 Å of each crystal mix, which for a reactive metal can take up most or all of the contact, as that may be only 11 Å thick", "the search is short and can miss the lowest arrangement, and the barriers have no image lowering or band bending", "the k-mesh is shifted to leave out the zone's centre, so states at a band's very edge aren't sampled; a negative barrier means that the Fermi level lies in the band, and its size is rough", "VASP supplied the band edges' small steps from the k-mesh to the true extrema, and the spin–orbit shift", "the comparison with measurements above has no II–VI crystal; in a separate one, electron barriers on ZnS, ZnTe and CdTe were nearly 0.4 eV too low"], "caution": "Some of these results are doubtful; see the notes after them.", "electron_barrier_eV": 1.58, "hole_barrier_eV": 0.82, "hse06_band_gap_eV": 2.41, "interface_energy_J_per_m2": -0.01, "interface_energy_with_no_reservoir_J_per_m2": 0.97, "values_are": "means over the cells", "cells_without_a_result": 0, "barrier_standard_error_eV": 0.14, "barrier_standard_error_is": "from the 0.14 eV by which such a contact's cells usually scatter", "chemical_potentials_against_the_elements_eV": {"Be": -0.47, "Te": -0.47, "Y": -2.14, "Pt": -0.71}, "cells": [{"contact_face": "(100)", "contact_strains_percent": [-2.3, -2.3], "area_angstrom2": 64.1, "formula": "Be33Pt39Te36Y16", "electron_barrier_eV": 1.58, "hole_barrier_eV": 0.82, "interface_energy_J_per_m2": -0.01, "k_mesh": [4, 4, 1], "largest_force_eV_per_angstrom": 0.041, "relaxation_settled": true, "thickest_mixed_layer_angstrom": 1.6, "contact_atoms": 55, "contact_atoms_over_3.6_angstrom_from_the_semiconductors": 35, "structure_from_the_learned_potential": {"lattice_angstrom": [[8.005, 0.0, 0.0], [0.0, 8.005, 0.0], [0.385, 3.701, 40.054]], "species": ["Pt", "Pt", "Pt", "Pt", "Pt", "Pt", "Pt", "Pt", "Pt", "Pt", "Pt", "Pt", "Y", "Y", "Y", "Y", "Te", "Te", "Te", "Te", "Be", "Be", "Be", "Be", "Te", "Te", "Te", "Te", "Be", "Be", "Be", "Be", "Te", "Te", "Te", "Te", "Be", "Be", "Be", "Be", "Te", "Te", "Te", "Te", "Be", "Be", "Be", "Be", "Te", "Te", "Te", "Te", "Be", "Be", "Be", "Be", "Te", "Te", "Te", "Te", "Be", "Be", "Be", "Be", "Te", "Te", "Te", "Te", "Be", "Be", "Be", "Be", "Te", "Te", "Te", "Te", "Be", "Be", "Be", "Be", "Te", "Te", "Te", "Te", "Y", "Y", "Y", "Y", "Pt", "Pt", "Pt", "Be", "Pt", "Pt", "Pt", "Pt", "Pt", "Pt", "Pt", "Pt", "Pt", "Pt", "Pt", "Pt", "Y", "Y", "Y", "Y", "Pt", "Pt", "Pt", "Pt", "Pt", "Pt", "Pt", "Pt", "Pt", "Pt", "Pt", "Pt", "Y", "Y", "Y", "Y"], "cartesian_positions_angstrom": [[3.604, 0.007, -15.824], [7.607, 0.007, -15.824], [1.61, 6.011, -15.823], [1.61, 2.008, -15.822], [5.612, 2.008, -15.822], [7.607, 4.01, -15.823], [3.604, 4.009, -15.824], [5.612, 6.011, -15.822], [7.568, 2.007, -13.908], [7.568, 6.01, -13.908], [3.564, 2.007, -13.908], [3.564, 6.01, -13.908], [5.58, 0.006, -13.514], [5.58, 4.008, -13.514], [1.577, 4.008, -13.511], [1.577, 0.006, -13.51], [4.013, 6.008, -11.331], [8.016, 6.006, -11.33], [8.016, 2.004, -11.33], [4.013, 2.005, -11.331], [6.046, 2.001, -9.928], [2.044, 2.001, -9.928], [2.044, 6.004, -9.928], [6.046, 6.003, -9.928], [2.002, 8.004, -8.503], [6.005, 4.002, -8.502], [6.005, 8.005, -8.503], [2.002, 4.002, -8.502], [8.005, 0.001, -7.072], [8.005, 4.003, -7.07], [4.003, 4.003, -7.071], [4.003, 0.001, -7.072], [4.004, 6.003, -5.668], [4.004, 2.001, -5.667], [0.001, 6.004, -5.667], [0.001, 2.0, -5.667], [6.004, 2.001, -4.245], [6.004, 6.004, -4.245], [2.001, 2.001, -4.245], [2.001, 6.004, -4.245], [6.004, 4.002, -2.83], [6.004, 8.005, -2.83], [2.001, 4.002, -2.83], [2.001, 8.005, -2.83], [0.0, 0.0, -1.415], [0.0, 4.002, -1.415], [4.002, 0.0, -1.415], [4.002, 4.002, -1.415], [0.0, 2.001, 0.0], [0.0, 6.004, 0.0], [4.002, 2.001, 0.0], [4.002, 6.004, 0.0], [2.001, 6.004, 1.415], [2.001, 2.001, 1.415], [6.004, 6.004, 1.415], [6.004, 2.001, 1.415], [2.001, 8.005, 2.83], [2.001, 4.002, 2.83], [6.004, 8.005, 2.83], [6.004, 4.002, 2.83], [4.002, 4.002, 4.245], [4.002, 0.0, 4.245], [8.005, 4.002, 4.245], [8.005, 0.0, 4.245], [4.002, 6.0, 5.659], [4.001, 1.998, 5.686], [-0.002, 6.005, 5.657], [-0.002, 2.003, 5.662], [1.998, 6.003, 7.055], [6.002, 6.003, 7.056], [1.98, 2.002, 7.084], [6.019, 2.001, 7.086], [1.986, 7.983, 8.498], [1.982, 4.022, 8.499], [6.009, 4.021, 8.5], [6.014, 7.982, 8.5], [3.998, 0.107, 9.893], [3.992, 4.102, 9.898], [8.002, 7.882, 9.943], [7.996, 4.029, 9.944], [0.023, 1.931, 11.241], [4.003, 6.094, 11.257], [4.023, 2.085, 11.279], [8.0, 5.894, 11.599], [1.975, 3.702, 13.469], [6.014, 3.7, 13.468], [6.008, 7.656, 13.493], [1.98, 7.657, 13.492], [7.995, 1.675, 13.809], [3.994, 5.657, 13.82], [3.993, 1.67, 13.843], [7.995, 5.702, 15.146], [7.999, 3.613, 15.716], [7.999, 7.79, 15.728], [5.908, 5.696, 15.733], [2.081, 5.696, 15.734], [3.996, 3.688, 15.76], [3.996, 7.722, 15.762], [5.985, 1.701, 15.761], [2.01, 1.702, 15.761], [3.998, 1.718, 17.92], [3.998, 5.716, 17.948], [8.0, 1.708, 17.943], [8.0, 5.718, 17.851], [2.002, 7.715, 17.901], [1.996, 3.705, 17.901], [5.993, 7.715, 17.901], [5.999, 3.705, 17.9], [1.998, 1.709, 20.004], [1.992, 5.711, 19.999], [6.003, 1.709, 20.004], [6.01, 5.711, 19.999], [4.0, 7.712, 20.007], [4.0, 3.712, 20.005], [8.002, 7.705, 20.0], [8.002, 3.717, 20.0], [4.007, 1.709, 22.093], [4.007, 5.711, 22.092], [8.009, 1.709, 22.091], [8.009, 5.711, 22.093], [1.998, 7.71, 22.109], [1.998, 3.709, 22.109], [6.002, 7.71, 22.11], [6.002, 3.709, 22.11]]}, "structure_relaxed_in_r2scan": {"lattice_angstrom": [[8.005, 0.0, 0.0], [0.0, 8.005, 0.0], [0.367, 3.708, 40.035]], "species": ["Pt", "Pt", "Pt", "Pt", "Pt", "Pt", "Pt", "Pt", "Pt", "Pt", "Pt", "Pt", "Y", "Y", "Y", "Y", "Te", "Te", "Te", "Te", "Be", "Be", "Be", "Be", "Te", "Te", "Te", "Te", "Be", "Be", "Be", "Be", "Te", "Te", "Te", "Te", "Be", "Be", "Be", "Be", "Te", "Te", "Te", "Te", "Be", "Be", "Be", "Be", "Te", "Te", "Te", "Te", "Be", "Be", "Be", "Be", "Te", "Te", "Te", "Te", "Be", "Be", "Be", "Be", "Te", "Te", "Te", "Te", "Be", "Be", "Be", "Be", "Te", "Te", "Te", "Te", "Be", "Be", "Be", "Be", "Te", "Te", "Te", "Te", "Y", "Y", "Y", "Y", "Pt", "Pt", "Pt", "Be", "Pt", "Pt", "Pt", "Pt", "Pt", "Pt", "Pt", "Pt", "Pt", "Pt", "Pt", "Pt", "Y", "Y", "Y", "Y", "Pt", "Pt", "Pt", "Pt", "Pt", "Pt", "Pt", "Pt", "Pt", "Pt", "Pt", "Pt", "Y", "Y", "Y", "Y"], "cartesian_positions_angstrom": [[3.63, 0.006, -15.824], [7.633, 0.004, -15.822], [1.627, 6.009, -15.82], [1.627, 2.006, -15.82], [5.629, 2.006, -15.82], [7.633, 4.009, -15.821], [3.631, 4.005, -15.824], [5.63, 6.009, -15.82], [7.586, 2.005, -13.9], [7.586, 6.007, -13.898], [3.584, 2.003, -13.898], [3.584, 6.007, -13.904], [5.601, 0.004, -13.567], [5.6, 4.005, -13.567], [1.598, 4.006, -13.567], [1.597, 0.003, -13.567], [3.993, 6.014, -11.329], [7.998, 6.007, -11.324], [7.997, 2.005, -11.326], [3.996, 2.012, -11.324], [6.022, 2.002, -9.929], [2.021, 2.003, -9.93], [2.018, 6.006, -9.93], [6.023, 6.004, -9.931], [1.989, 8.006, -8.496], [5.991, 4.004, -8.496], [5.991, 8.005, -8.496], [1.99, 4.004, -8.496], [7.996, 0.0, -7.078], [7.996, 4.004, -7.078], [3.994, 4.003, -7.077], [3.994, 0.001, -7.077], [4.0, 6.004, -5.659], [4.0, 2.002, -5.659], [-0.003, 6.004, -5.659], [-0.003, 2.002, -5.66], [6.004, 2.001, -4.245], [6.004, 6.004, -4.245], [2.001, 2.001, -4.245], [2.001, 6.004, -4.245], [6.004, 4.002, -2.83], [6.004, 8.005, -2.83], [2.001, 4.002, -2.83], [2.001, 8.005, -2.83], [0.0, 0.0, -1.415], [0.0, 4.002, -1.415], [4.002, 0.0, -1.415], [4.002, 4.002, -1.415], [0.0, 2.001, 0.0], [0.0, 6.004, 0.0], [4.002, 2.001, 0.0], [4.002, 6.004, 0.0], [2.001, 6.004, 1.415], [2.001, 2.001, 1.415], [6.004, 6.004, 1.415], [6.004, 2.001, 1.415], [2.001, 8.005, 2.83], [2.001, 4.002, 2.83], [6.004, 8.005, 2.83], [6.004, 4.002, 2.83], [4.002, 4.002, 4.245], [4.002, 0.0, 4.245], [8.005, 4.002, 4.245], [8.005, 0.0, 4.245], [4.003, 5.998, 5.651], [4.002, 1.997, 5.679], [0.001, 6.002, 5.649], [-0.0, 2.001, 5.658], [2.002, 5.992, 7.059], [6.004, 5.991, 7.059], [1.984, 1.994, 7.09], [6.02, 1.994, 7.09], [1.993, 7.971, 8.489], [1.983, 4.01, 8.498], [6.016, 4.009, 8.498], [6.017, 7.971, 8.489], [4.007, 0.06, 9.898], [3.998, 4.057, 9.9], [8.008, 7.872, 9.938], [8.001, 4.019, 9.961], [0.04, 1.918, 11.249], [3.992, 6.049, 11.261], [4.041, 2.044, 11.288], [7.997, 5.908, 11.571], [1.983, 3.716, 13.537], [6.001, 3.718, 13.539], [6.011, 7.68, 13.545], [1.97, 7.68, 13.544], [7.988, 1.701, 13.814], [3.991, 5.685, 13.818], [3.986, 1.68, 13.851], [7.996, 5.713, 15.15], [7.996, 3.638, 15.753], [7.996, 7.794, 15.755], [5.92, 5.717, 15.755], [2.067, 5.717, 15.755], [3.994, 3.71, 15.768], [3.994, 7.727, 15.77], [5.984, 1.717, 15.771], [2.001, 1.717, 15.77], [3.998, 1.722, 17.9], [3.997, 5.723, 17.932], [8.0, 1.719, 17.93], [8.001, 5.723, 17.885], [2.002, 7.726, 17.895], [2.001, 3.716, 17.896], [5.994, 7.726, 17.896], [5.996, 3.717, 17.896], [2.002, 1.716, 19.999], [1.995, 5.718, 20.002], [6.006, 1.716, 20.0], [6.012, 5.718, 20.0], [4.003, 7.718, 20.005], [4.003, 3.719, 20.004], [8.006, 7.712, 20.002], [8.006, 3.724, 20.003], [4.012, 1.714, 22.093], [4.009, 5.715, 22.096], [8.012, 1.714, 22.095], [8.013, 5.717, 22.1], [2.005, 7.718, 22.111], [2.005, 3.714, 22.111], [6.008, 7.716, 22.111], [6.009, 3.716, 22.111]]}}], "notes_on_the_results": {"notes": ["in cell 1 the two interfaces together are rich in the semiconductor's anions, as the search could choose among a face's endings and add atoms; a real contact with fewer to draw on could have another barrier", "in its cell the two crystals have mixed, so the interface isn't abrupt: the barrier there is that of the mixed layer found, and not of the contact's own crystal and face, and the interface energy includes the heat of that reaction, as far as this thin cell and short search let it go", "the search could add or remove atoms at the chemical potentials given, as if from a reservoir, and the interface energy includes what that gained; had the two crystals been their only source, with pure elements left over, the same cells would give 0.97 J/m², or less if those elements reacted in turn"]}, "run_times": ["structure search with the learned potential PET-MAD, 2 runs (124 to 153 atoms): 751 to 799 s each on 16 vCPUs (AMD EPYC).", "r²SCAN relaxation in our DFT code (124 atoms): 197 s on 16 vCPUs (AMD EPYC).", "r²SCAN single point in our DFT code (124 atoms): 802 s on 16 vCPUs (AMD EPYC)."]}